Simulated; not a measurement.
{"formula": "Hf3Zr3IrSb2", "space_group": "P-62m", "property": "Bader charges", "method": {"name": "r²SCAN, with Bader's analysis of the density", "program": "our DFT code", "known_error": "In our tests on over 100 crystals, our DFT code's and VASP's mean charges of an element differed by 0.01 e in the median, and by about 0.3 e at most, in perchlorates, where our DFT code's match a calculation with all the electrons."}, "notes": ["A Bader charge is not an oxidation state: in a salt it's usually smaller, and in an alloy it also counts how the atoms share the space.", "Our own script averages the atoms' charges, and gives any maximum of the density on a bond between two like atoms of a non-metal or metalloid to those atoms.", "Electrons between the atoms, as in an electride, count as an atom's unless the density has a maximum there.", "The values leave out spin–orbit coupling."], "structure": {"cell": {"a": 7.817, "c": 3.657}, "sites": [["Hf", "3f", 0.2469, 0, 0], ["Zr", "3g", 0.5959, 0, 0.5], ["Ir", "1b", 0, 0, 0.5], ["Sb", "2c", "1/3", "2/3", 0]], "relaxed_in": "r²SCAN", "starting_structure": "a calculated one from the Open Quantum Materials Database"}, "values": {"mean_charges_e": {"Hf": 1.13, "Zr": 1.08, "Ir": -2.92, "Sb": -1.86}, "mean_basin_volumes_Å3": {"Hf": 17.1, "Zr": 17.6, "Ir": 28.4, "Sb": 30.5}}, "ground_state": {"method": "r²SCAN", "program": "our DFT code", "energy_above_hull_meV_per_atom": 0, "magnetic_order": "none"}, "run_times": {"this_property": ["Our DFT code, r²SCAN single point with Bader charges (9 atoms, 686 k-points): 65 s on 4 vCPUs (AMD EPYC)."]}}